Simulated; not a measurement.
{"formula": "CaMg3GeN4", "space_group": "Cm", "property": "point defect", "of": {"defect": "N vacancy", "site": ["N", "2a", 0.7257, 0, 0.333]}, "method": {"name": "HSE06 supercell at one k-point, with the atoms held where r²SCAN left them after a search in PBEsol, and corrected for its size", "program": "VASP 6.6.1, with our DFT code for the band gap and the permittivities, and pydefect 0.10.1 for the correction", "known_error": "Seven anion vacancies' levels were 0.5 eV from measured ones on average."}, "notes": ["The remaining notes are on the crystal's structure and ground state.", "The gap in r²SCAN is typically 20 to 30% too narrow, by our tests."], "caution": "Some of these results are doubtful; see the notes after them.", "values": {"host_band_gap_eV": 2.32, "stable_charges": [3, 2, 1, 0], "further_charges_may_be_stable": true, "transition_levels": [{"charges": "+3/+2", "above_valence_band_eV": 0.04, "below_conduction_band_eV": 2.28}, {"charges": "+2/+1", "above_valence_band_eV": 0.24, "below_conduction_band_eV": 2.09}, {"charges": "+1/0", "above_valence_band_eV": 2.3, "below_conduction_band_eV": 0.02, "kind": "shallow donor"}]}, "structure": {"cell": {"a": 11.378, "b": 3.296, "c": 8.249, "beta": 131.99}, "sites": [["Ca", "2a", 0, 0, 0], ["Mg", "2a", 0.1413, 0, 0.7886], ["Mg", "2a", 0.3381, 0, 0.5367], ["Mg", "2a", 0.7895, 0, 0.152], ["Ge", "2a", 0.5856, 0, 0.3785], ["N", "2a", 0.1395, 0, 0.5378], ["N", "2a", 0.3815, 0, 0.1127], ["N", "2a", 0.5566, 0, 0.8377], ["N", "2a", 0.7257, 0, 0.333]], "relaxed_in": "r²SCAN", "starting_structure": "a calculated one, made by putting other elements into a structure from the Materials Project or the Crystallography Open Database and relaxing it with the learned potential PET-OMat"}, "ground_state": {"method": "r²SCAN", "program": "our DFT code", "energy_above_hull_meV_per_atom": 47, "magnetic_order": "none"}, "notes_on_the_results": {"notes": ["Charges from +3 to +1 were calculated, in a supercell of 72 atoms whose images lie 10.6 Å apart. There, at one mean-value k-point, away from Γ, VASP relaxed eight defect structures with PBEsol, and then, with r²SCAN, the best at each charge that the defect held. A relaxation stops, often at its first step in the second functional, once it is predicted to gain under 4 meV more in the first or 8 meV in the second, and that gain is counted. One that runs out of steps may have up to 50 meV left. The size correction (after Kumagai and Oba) uses a static permittivity of 10.5 to 15.8 by axis. Of three sites it is on the one that is lowest at a charge of +3, by 0.01 and 0.07 eV in PBEsol. Its other charges were started only there, and on another site its levels may differ. Of the four sites that N has, only three were calculated.", "VASP then ran HSE06 on three of the defect's structures and on the perfect cell, with the atoms held. Those are the states that were stable in r²SCAN or might become so, and the hybrid hasn't tested any other charge. The valence-band top is the perfect cell's highest level, moved by r²SCAN's step from its k-point to the true top, and the gap of 2.3 eV is HSE06's by our DFT code.", "As the Fermi level rises through the gap, the defect's charge seems to go from +3 to +2, then +1, then 0. (+3/+2) lies 0.04 eV above the valence-band top and 2.28 eV below the conduction-band bottom. (+2/+1) lies 0.24 eV above the valence-band top and 2.09 eV below the conduction-band bottom. (+1/0) is shallow: no supercell had that charge, and a hydrogen-like model with a calculated band mass of 0.27 free-electron masses binds it by roughly 0.02 eV. No negative state was found to be stable in the gap.", "Counting from the valence-band top, the study from r²SCAN's energies, in the same gap, has (+3/+2) at 0.05 eV; (+2/+1) at 0.33 eV; (+1/0) shallow, about 0.02 eV from the conduction-band bottom by a hydrogen-like model.", "At a charge of +3, its nearest Ge (at first 1.87 Å away) moves about 0.45 Å outwards, and its 3 nearest Mg (at first 2.07 Å away) move about 0.25 Å outwards. At a charge of +2, with one unpaired electron and 61% of the atoms' spin on three N and one Ge, its nearest Ge (at first 1.87 Å away) moves about 0.15 Å outwards, and its 3 nearest Mg (at first 2.07 Å away) move about 0.15 Å outwards. At a charge of +1, its nearest Ge (at first 1.87 Å away) moves about 0.15 Å inwards, and its 3 nearest Mg (at first 2.07 Å away) move about 0.1 Å outwards.", "No run was made at a charge of 0, so a deeper state there isn't ruled out. No run was made at a negative charge, since the search stops where PBEsol shows no level of the defect's own for more electrons, so such a state isn't ruled out. That near the valence-band top, and at so high a charge, (+3/+2) and (+2/+1) may not lie in the gap at all, given the error of the correction for the cell's size. No search was made for a distortion that traps its electron on the host's atoms, and one so light is taken to stay free.", "The study in r²SCAN has these doubts, which the hybrid hasn't tested. A separate search, for the crystal's doping limits, found this defect lower, with a formation energy at the valence-band top of 0.10 eV at a charge of +1 and 3.37 eV at −1, though perhaps on another site. So a stable charge or a level may be missing or wrong here.", "A shallow level's depth isn't the hybrid's own, since the model takes its mass and permittivity from the study in r²SCAN. The charge +2 is stable by only 0.10 eV, which is within this method's error, so it may not be stable at all. In the study in r²SCAN, the last hole at a charge of +3 and +2 is bound hardly more deeply, if at all, than one that traps itself in the perfect crystal, which gains perhaps 0.24 eV with its self-interaction avoided. So it may belong or pass to the host, and those charges may not be stable.", "The remaining notes are on the crystal's structure and ground state.", "The crystal lies 47 meV per atom above another structure of this formula, one built by analogy with a form of CaMg₃SiN₄, in space group I4_1/a."]}, "run_times": {"this_property": ["Our DFT code, r²SCAN single point (9 atoms, 81 k-points): 13 s on 4 vCPUs (Intel Xeon).", "Our DFT code, HSE06 single point with band energies (9 atoms, 81 k-points, bands at 2 k-points): 62 s on 16 vCPUs (Intel Xeon).", "Our DFT code, r²SCAN single point with band energies (9 atoms, 192 k-points, bands at 4 k-points): 18 s on 4 vCPUs (Intel Xeon).", "Our DFT code, r²SCAN DFPT Γ-point phonons, permittivity and Born charges with their ground state (9 atoms, 144 k-points, further k-points of its own for the field's response): 4.3 min on 4 vCPUs (Intel Xeon Platinum 8259CL).", "pydefect, finite-size charge corrections, 14 runs: 2 to 3 s each on 4 vCPUs (AMD EPYC), summing to 31 s.", "Its runs, timed or not, include those on the perfect crystal, and the semilocal search for the defect's structures."]}}